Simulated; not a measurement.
{"material": "CdCl₂ on SnSe₂, parallel", "series": ["One layer on SnSe₂, parallel, on a common lattice: the upper layer changes", "CdCl₂ on one layer, parallel, on a common lattice: the lower layer changes"], "method": "Plane-wave PAW DFT in VASP, with static nuclei and a dipole correction, for a free-standing stack. It's relaxed in r²SCAN+rVV10 at 380 eV and 12×12 k-points, and again in each of rev-vdW-DF2, optB86b-vdW and LDA, on that method's own lattice. The layers are strained to one lattice, at which their tensions cancel, so there is no moiré. HSE06-D3(BJ) gives single points on the r²SCAN+rVV10 structures, at 350 eV and 9×9 k-points. The RPA is a single point on PBEsol's orbitals at the r²SCAN+rVV10 structures, at 350 eV and 6×6 k-points in a cell 21 Å high, extrapolated from a response of up to 150 eV, without its long-wave term. Levels are generalised Kohn–Sham ones, on the mesh and the lines of symmetry, or for HSE06 on its mesh and at the main method's edges and valleys. Spin–orbit coupling is left out unless it's named, and starts with spin were tried in r²SCAN+rVV10. Each layer's type of structure is assumed, and it may never have been made in that form. The whole upper layer is shifted along the cell's long diagonal, and at each shift only its mean place in the plane is held. Each stacking keeps its symmetry, which in the hollows is threefold. Barriers and stresses are read from a Fourier series through those energies and slopes. Real bilayers switch by moving their walls, so the barrier gives no coercive field. The FFT grids are set by hand, so that compared runs share them, and VASP warns wherever one is under its accurate size.", "definitions": "In the eclipsed stacking the facing anions lie over each other, and the hollow ones are a third and two thirds of the cell's long diagonal from it. A stacking's letters are its planes' sites from the bottom, with capitals for the anions and a space between layers. Two layers are parallel if the sites run the same way from the first plane of each to its second. The binding energy is against the layers alone on the same lattice, per area of one interface, and a spacing is between the facing planes of atoms. The potential's step is the electrostatic potential in the vacuum above less that below, and so is positive where the dipole points up. An electron's vacuum level is that much higher below than above. The polarisation is the dipole per area, which is ε₀ times the step. The moved electrons are those that cross the middle of a gap as the layers are put together.", "known_errors": ["Against measurements, r²SCAN+rVV10's mean absolute error, as a share of their mean, is 16% for the steps of BN's and four dichalcogenides' parallel stacks of 2 to 6 layers (chiefly Wang et al., arXiv:2108.07659, and Cao et al., arXiv:2407.20303; 14 values, mostly too low; 18% in changes between like cases, with 13 of 16 the right way; mark met); 2.8% for a BN bilayer's steps up to 1.7 GPa (arXiv:2609.30491; 5 values, mostly too high; 13% in changes between like cases, with 10 of 10 the right way; mark met); 6% for the splittings at K between the layers of WSe₂ (2 values; 36% in changes between like cases, with 1 of 1 the right way; mark met); 7% for bilayers' shear modes (10 values, mostly too low; 29% in changes between like cases, with 4 of 4 the right way; mark met); 6% for their breathing modes (7 values, mostly too low; 48% in changes between like cases, with 5 of 5 the right way; mark met); 51% for a shear wall's width in WS₂ (Weston et al., arXiv:1911.12664, who don't define it; 1 value, too high; mark missed); 0.3% for hexagonal layers' lattice constants, against their bulk crystals' (11 values, mostly too high; 2.2% in changes between like cases, with 53 of 53 the right way; mark met); 1.6% for the distances between layers' middles, against their bulk crystals' (13 values, mostly too high; 3.4% in changes between like cases, with 67 of 67 the right way; mark met). The marks are our own, and were set beforehand.", "Barriers and binding energies weren't checked against measurements. In an early sample of these bilayers, the bridge's energy differs from the RPA's by 6% (40 cases, and 30% at worst) in r²SCAN+rVV10, and by 77% (40 cases, mostly above, and 124% at worst) in HSE06-D3(BJ). Neither the RPA nor HSE06-D3(BJ) has its own spacings, on which that energy depends steeply.", "The LDA has no long-range dispersion. Its binding energies in an early sample of bilayers differ from r²SCAN+rVV10's by 34% (144 cases, mostly below, and 50% at worst).", "In an early sample, Quantum ESPRESSO differs from VASP by 7% (47 cases, mostly below, and at worst −9.9 against +1.9 mV) in the step, and 11% (56 cases, mostly below, and 18% at worst) in the bridge's energy. Each such percentage is the sum of the differences' sizes over the sum of the values'. A later case can differ by more than the sample's worst.", "A Janus layer's own step differs between the codes through Quantum ESPRESSO's potentials, which were made for PBE. In one MoSSe layer its step is 11% under VASP's with PseudoDojo's and 5% over with SG15's, while harder potentials move VASP's by under 2%.", "Band edges and gaps weren't checked against measurements. These methods' gaps, HSE06's included, are usually under a free layer's quasiparticle gap."], "layers_from_the_bottom": [{"layer": "SnSe₂", "structure": "octahedral (T)", "r²SCAN+rVV10": {"own_lattice_constant_A": 3.816, "strain_percent": -0.03, "size_of_its_own_step_V": 0.0}}, {"layer": "CdCl₂", "structure": "octahedral (T)", "r²SCAN+rVV10": {"own_lattice_constant_A": 3.812, "strain_percent": 0.06, "size_of_its_own_step_V": 0.0}}], "symmetry": "The two hollow stackings aren't related by symmetry, so they can differ in energy, and their dipoles needn't be opposite.", "lattice_constant_A": {"r²SCAN+rVV10": 3.815, "rev-vdW-DF2": 3.836, "optB86b-vdW": 3.827, "LDA": 3.763}, "binding_energy_in_the_lower_hollow_meV_per_A2": {"r²SCAN+rVV10": 12.82, "LDA": 8.06}, "stackings": {"first hollow": {"sites": "AbC AbC", "spacing_A": {"r²SCAN+rVV10": 3.129, "rev-vdW-DF2": 3.066, "optB86b-vdW": 3.067, "LDA": 2.942}, "potential's_step_mV": {"r²SCAN+rVV10": 73.6, "rev-vdW-DF2": 76.3, "optB86b-vdW": 76.8, "LDA": 109.5, "HSE06-D3(BJ)": 69.8}, "upward_force_left_on_the_upper_layer_eV_per_A_per_cell": {"HSE06-D3(BJ)": -0.057}, "electrons_moved_up_1e12_per_cm2": {"r²SCAN+rVV10": [-2.03]}, "shear_mode_of_rigid_layers_per_cm": {"r²SCAN+rVV10": 14.8, "rev-vdW-DF2": 15.2, "optB86b-vdW": 15.3, "LDA": 15.7}, "breathing_mode_of_rigid_layers_per_cm": {"r²SCAN+rVV10": 28.4, "rev-vdW-DF2": 28.2, "optB86b-vdW": 28.6, "LDA": 29.0}, "gap_eV": {"r²SCAN+rVV10": 1.114, "rev-vdW-DF2": 0.713, "rev-vdW-DF2 with spin–orbit coupling": 0.664, "optB86b-vdW": 0.726, "LDA": 0.703, "HSE06": 1.486}, "valence_and_conduction_edges_against_the_vacuum_above_eV": {"r²SCAN+rVV10": [-6.267, -5.153], "rev-vdW-DF2": [-6.081, -5.368], "rev-vdW-DF2 with spin–orbit coupling": [-6.016, -5.352], "optB86b-vdW": [-6.028, -5.301], "LDA": [-5.991, -5.288], "HSE06": [-6.473, -4.987]}, "their_places": {"r²SCAN+rVV10": ["0.25 of the way from Γ to M, with 100% and 0% on the layers from the bottom", "M, with 99% and 1% on the layers from the bottom"], "rev-vdW-DF2 with spin–orbit coupling": ["Γ, with 100% and 0% on the layers from the bottom", "M, with 98% and 2% on the layers from the bottom"], "HSE06": ["0.25 of the way from Γ to M, with 100% and 0% on the layers from the bottom", "M, with 99% and 1% on the layers from the bottom"]}}, "second hollow": {"sites": "AbC BcA", "energy_over_the_first_hollow_meV_per_cell": {"r²SCAN+rVV10": 0.45, "optB86b-vdW": 3.99, "LDA": 4.42, "HSE06-D3(BJ)": 3.57, "RPA@PBEsol": -1.72}, "spacing_A": {"r²SCAN+rVV10": 3.142, "rev-vdW-DF2": 3.103, "optB86b-vdW": 3.096, "LDA": 2.974}, "potential's_step_mV": {"r²SCAN+rVV10": 53.7, "rev-vdW-DF2": 57.0, "optB86b-vdW": 56.8, "LDA": 79.5, "HSE06-D3(BJ)": 50.0}, "upward_force_left_on_the_upper_layer_eV_per_A_per_cell": {"HSE06-D3(BJ)": -0.052}, "electrons_moved_up_1e12_per_cm2": {"r²SCAN+rVV10": [-1.66]}, "shear_mode_of_rigid_layers_per_cm": {"r²SCAN+rVV10": 14.6, "rev-vdW-DF2": 14.0, "optB86b-vdW": 14.3, "LDA": 14.6}, "breathing_mode_of_rigid_layers_per_cm": {"r²SCAN+rVV10": 28.7, "rev-vdW-DF2": 28.3, "optB86b-vdW": 28.8, "LDA": 29.1}, "gap_eV": {"r²SCAN+rVV10": 1.085, "rev-vdW-DF2": 0.676, "rev-vdW-DF2 with spin–orbit coupling": 0.628, "optB86b-vdW": 0.691, "LDA": 0.655, "HSE06": 1.461}, "valence_and_conduction_edges_against_the_vacuum_above_eV": {"r²SCAN+rVV10": [-6.287, -5.202], "rev-vdW-DF2": [-6.099, -5.423], "rev-vdW-DF2 with spin–orbit coupling": [-6.035, -5.407], "optB86b-vdW": [-6.047, -5.356], "LDA": [-6.02, -5.365], "HSE06": [-6.493, -5.032]}, "their_places": {"r²SCAN+rVV10": ["0.25 of the way from Γ to M, with 100% and 0% on the layers from the bottom", "M, with 99% and 1% on the layers from the bottom"], "rev-vdW-DF2 with spin–orbit coupling": ["Γ, with 100% and 0% on the layers from the bottom", "M, with 99% and 1% on the layers from the bottom"], "HSE06": ["0.25 of the way from Γ to M, with 100% and 0% on the layers from the bottom", "M, with 99% and 1% on the layers from the bottom"]}}, "bridge": {"sites": "midway between the hollows", "energy_over_the_first_hollow_meV_per_cell": {"r²SCAN+rVV10": 13.38, "LDA": 14.63, "HSE06-D3(BJ)": 19.44, "RPA@PBEsol": 9.97}, "spacing_A": {"r²SCAN+rVV10": 3.252, "LDA": 3.089}, "potential's_step_mV": {"r²SCAN+rVV10": 57.6, "LDA": 86.9, "HSE06-D3(BJ)": 55.8}, "upward_force_left_on_the_upper_layer_eV_per_A_per_cell": {"HSE06-D3(BJ)": -0.052}}, "eclipsed": {"sites": "AbC CaB", "energy_over_the_first_hollow_meV_per_cell": {"r²SCAN+rVV10": 61.61, "optB86b-vdW": 66.08, "LDA": 52.06, "HSE06-D3(BJ)": 86.79}, "spacing_A": {"r²SCAN+rVV10": 3.785, "rev-vdW-DF2": 3.715, "optB86b-vdW": 3.705, "LDA": 3.643}, "potential's_step_mV": {"r²SCAN+rVV10": 33.2, "rev-vdW-DF2": 44.7, "optB86b-vdW": 49.4, "LDA": 54.1, "HSE06-D3(BJ)": 39.7}, "upward_force_left_on_the_upper_layer_eV_per_A_per_cell": {"HSE06-D3(BJ)": -0.049}}}, "sliding_between_the_hollows": {"change_in_the_step_from_the_first_to_the_second_mV": {"r²SCAN+rVV10": -19.9, "rev-vdW-DF2": -19.4, "optB86b-vdW": -20.0, "LDA": -30.1, "HSE06-D3(BJ)": -19.8}, "half_the_change_in_polarisation_pC_per_m": {"r²SCAN+rVV10": 0.088, "rev-vdW-DF2": 0.086, "optB86b-vdW": 0.089, "LDA": 0.133, "HSE06-D3(BJ)": 0.088}, "methods_agree_on_that_change's_sign": "yes", "methods_agree_on_the_lower_hollow": "no", "barrier_from_the_lower_hollow_meV_per_cell": {"r²SCAN+rVV10": 13.38, "LDA": 14.76}, "barrier_from_the_lower_hollow_meV_per_A2": {"r²SCAN+rVV10": 1.062, "LDA": 1.204}, "barrier_from_the_higher_hollow_meV_per_cell": {"r²SCAN+rVV10": 12.93, "LDA": 10.34}, "largest_shear_stress_out_of_the_lower_hollow_MPa": {"r²SCAN+rVV10": 240.0, "optB86b-vdW": 264.0, "LDA": 265.0}}, "r²SCAN+rVV10_along_the_long_diagonal": {"shift_from_the_eclipsed_stacking_A": [0.0, 1.101, 2.202, 2.753, 3.304, 3.854, 4.405, 5.506], "energy_meV_per_cell": [61.61, 39.36, 0.0, 7.56, 13.38, 8.02, 0.45, 39.63], "spacing_A": [3.785, 3.515, 3.129, 3.2, 3.252, 3.207, 3.142, 3.521], "potential's_step_mV": [33.2, 46.6, 73.6, 68.4, 57.6, 52.1, 53.7, 42.3]}, "r²SCAN+rVV10_structure_in_the_first_hollow": {"cell_A": [[3.3035, -1.9073, 0.0], [3.3035, 1.9073, 0.0], [0.0, 0.0, 24.0]], "fractional_positions": {"Se": "0.0000 0.0000 0.3085; 0.6667 0.6667 0.4402", "Sn": "0.3333 0.3333 0.3744", "Cl": "0.0000 0.0000 0.5706; 0.6667 0.6667 0.6914", "Cd": "0.3333 0.3333 0.6309"}}, "run_times": ["r²SCAN+rVV10 relaxation in VASP, 15 runs (3 to 6 atoms): 30 to 743 s each on 8 vCPUs (AMD EPYC, Intel Xeon).", "r²SCAN+rVV10 relaxation in VASP, 6 runs (6 atoms): 555 to 742 s each on 16 vCPUs (AMD EPYC).", "r²SCAN+rVV10 single point and bands in VASP, 2 runs (6 atoms): 158 to 225 s each on 16 vCPUs (AMD EPYC).", "r²SCAN+rVV10 single points in VASP, 3 runs (6 atoms): 262 to 791 s each on 8 vCPUs (AMD EPYC).", "rev-vdW-DF2 relaxation in VASP, 18 runs (3 to 6 atoms): 31 to 501 s each on 8 vCPUs (AMD EPYC, Intel Xeon).", "rev-vdW-DF2 single point and bands in VASP, 2 runs (6 atoms): 168 to 186 s each on 8 vCPUs (AMD EPYC).", "rev-vdW-DF2 single point and bands with spin–orbit coupling in VASP, 2 runs (6 atoms): 403 to 430 s each on 16 vCPUs (AMD EPYC).", "rev-vdW-DF2 single points in VASP, 2 runs (6 atoms): 473 to 543 s each on 8 vCPUs (AMD EPYC).", "optB86b-vdW relaxation in VASP, 18 runs (3 to 6 atoms): 31 to 442 s each on 8 vCPUs (AMD EPYC, Intel Xeon).", "optB86b-vdW single point and bands in VASP, 2 runs (6 atoms): 136 to 141 s each on 8 vCPUs (AMD EPYC).", "optB86b-vdW single points in VASP, 2 runs (6 atoms): 330 to 506 s each on 8 vCPUs (AMD EPYC).", "LDA relaxation in VASP, 18 runs (3 to 6 atoms): 16 to 459 s each on 8 vCPUs (AMD EPYC, Intel Xeon).", "LDA single point and bands in VASP, 2 runs (6 atoms): 127 to 152 s each on 8 vCPUs (AMD EPYC).", "LDA single points in VASP, 2 runs (6 atoms): 198 to 252 s each on 8 vCPUs (AMD EPYC).", "HSE06-D3(BJ) single point in VASP, 4 runs (6 atoms): 994 to 1,537 s each on 32 vCPUs (AMD EPYC, Intel Xeon).", "r²SCAN+rVV10 single points with spin in VASP, 2 runs (6 atoms): 469 to 489 s each on 8 vCPUs (AMD EPYC).", "r²SCAN+rVV10 single points of the layers, together and alone, in VASP, 2 runs (6 atoms): 278 to 305 s each on 8 vCPUs (AMD EPYC).", "RPA single point on PBEsol's orbitals in VASP, 3 runs (6 atoms): 2,050 to 9,581 s each on 32 vCPUs (AMD EPYC)."]}